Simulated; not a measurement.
{"material": "amorphous Si₂₂Se₇₈", "family": "infrared chalcogenide glasses", "design": {"base": "Se", "second": "Si", "second_percent": 22, "third": null, "third_percent": 0, "fourth": null, "fourth_percent": 0}, "nominal_atomic_percent": {"Se": 78.0, "Si": 22.0}, "method": "One cell of this glass, which learned potentials quenched from the melt and DFT then relaxed. One cell's values scatter about the glass's. The melts were cooled under a load, which was chosen to bring six trial glasses near their measured densities. So fast a quench leaves more disorder than a real glass has, and the composition may really crystallise or unmix. VASP then calculated the cells in r²SCAN+rVV10 at one k-point, without spin. A cell counts as relaxed if no force is over 0.15 eV/Å. A learned potential proposes how the ions follow a strain or a field, and directions in which it slides are pinned. That can leave one cell's modulus a fifth too high. The moduli are Voigt's averages, an upper bound. Neighbours are counted within 0.4 Å of the sum of their covalent radii but not across four-membered rings, and their means are over the atoms. The mean bond length averages each kind of bond's median. The formation energy is from the elements' crystals and molecules, whose runs had their own cutoff and k-meshes, with no correction. The electrons' responses are plain r²SCAN's. The spectrum is of independent electrons on a finer mesh, with the empty bands raised by HSE06's shift. Tauc's line is fitted where α is 100,000 to 400,000 per cm. The index is at 1550 nm, from that spectrum alone. The index leaves out the defects' absorption, below the Tauc gap or under 0.25 eV in r²SCAN. A nearly gapless cell's index can be a fifth from the others'.", "check_against_measurements": {"summary": "Against measurements on chalcogenide films and glasses, this method's mean error, and its root-mean-square error in a change, were: density 3% low and 4% (32 cases, and 1 with no value); Young's modulus 14% low and 20% (32 cases); index 7% high and 11% (18 cases); dielectric constant κ 4% high and 24% (8 cases, and 2 with no value); Tauc gap 22% low and 29% (27 cases). Over amorphous materials of all sorts, they were 1% high and 2% for 50 bond lengths, and 1% high and 13% for 53 coordination numbers. Between like materials the Tauc gap did no better than predicting no change. There were too few cases to judge dielectric constant κ. No formation energy or thermal conductivity was compared.", "properties": {"density": {"bar": "met", "least_change_taken_as_resolved": "10%"}, "Young's modulus": {"bar": "missed, with an error in a change of 20%, against a bar of 13% and 44% for predicting no change", "least_change_taken_as_resolved": "22%"}, "refractive index": {"bar": "missed, with an error in a change of 11%, against a bar of 3.5% and 22% for predicting no change", "least_change_taken_as_resolved": "13%"}, "mean bond length": {"bar": "missed, with an error in a change of 2.7% among films, against a bar of 2% and 22% for predicting no change", "least_change_taken_as_resolved": "4%"}, "mean coordination number": {"bar": "missed, with an error in a change of 13% (15% among films), against a bar of 10% and 69% for predicting no change", "least_change_taken_as_resolved": "17%"}}, "failed": {"Tauc gap, between like materials": "an error in a change of 29%, against a bar of 9% and 24% for predicting no change"}}, "atoms_in_the_cell": {"Se": 78, "Si": 22}, "density_g_per_cm3": 3.682, "youngs_modulus_gpa": 13.28, "mean_coordination": 2.44, "mean_bond_length_angstrom": 2.31, "formation_energy_ev_per_atom": -0.256, "static_dielectric_constant": 6.233, "refractive_index": 2.245, "bulk_modulus_gpa": 10.062, "shear_modulus_gpa": 5.187, "electronic_dielectric_constant": 5.12, "hse06_gap_between_levels_at_gamma_ev": 2.374, "failures": [], "structure_from_the_learned_potential": {"cubic_cell_side_angstrom": 14.517, "positions_angstrom": {"Se": [[11.728, 5.203, 4.297], [11.383, 12.287, 12.397], [13.108, 9.01, 6.483], [4.305, 9.76, 9.882], [6.255, 14.306, 6.02], [8.736, 13.629, 3.264], [6.64, 3.382, 6.941], [6.718, 7.079, 4.557], [9.566, 1.532, 6.098], [4.185, 3.544, 1.693], [13.258, 10.996, 7.627], [13.957, 13.141, 1.85], [13.267, 5.641, 7.554], [9.509, 9.551, 14.205], [4.061, 12.337, 12.834], [1.533, 10.785, 0.802], [2.048, 5.734, 11.667], [5.718, 6.51, 8.406], [9.344, 12.135, 6.714], [0.585, 0.903, 4.211], [13.629, 2.9, 13.339], [13.137, 9.032, 13.41], [14.057, 8.345, 11.331], [4.201, 9.069, 2.697], [0.861, 14.455, 12.869], [3.924, 2.469, 12.749], [2.285, 12.083, 4.288], [14.191, 3.204, 1.179], [4.433, 9.158, 6.448], [0.748, 12.231, 12.123], [2.786, 14.456, 1.253], [0.877, 10.769, 8.749], [3.756, 1.88, 4.926], [8.143, 8.862, 7.595], [7.966, 7.392, 11.767], [10.344, 12.965, 14.437], [4.839, 8.503, 11.801], [1.549, 0.106, 7.275], [10.577, 4.605, 2.347], [12.016, 13.397, 5.106], [8.85, 0.663, 11.054], [11.195, 6.294, 13.051], [10.684, 11.013, 1.14], [2.179, 4.874, 13.851], [3.224, 3.584, 8.144], [4.951, 14.332, 2.211], [1.945, 7.153, 8.474], [13.095, 0.691, 13.235], [0.137, 2.711, 9.796], [7.355, 2.142, 14.143], [12.763, 1.968, 6.963], [6.334, 12.591, 13.528], [5.327, 10.526, 1.164], [10.641, 9.28, 10.58], [0.365, 4.999, 5.946], [7.518, 13.431, 10.168], [10.375, 5.95, 9.211], [3.731, 5.565, 5.29], [1.429, 6.403, 0.912], [2.455, 14.117, 9.427], [14.255, 6.025, 11.449], [13.236, 13.764, 9.463], [5.176, 0.911, 11.401], [7.216, 2.535, 3.392], [5.978, 5.583, 14.033], [11.148, 3.825, 9.941], [9.664, 4.453, 13.398], [9.986, 9.192, 4.337], [1.105, 8.487, 3.796], [11.521, 1.438, 2.769], [2.952, 8.697, 13.162], [7.082, 3.973, 10.786], [13.744, 5.434, 1.363], [7.55, 11.707, 11.754], [9.78, 5.471, 5.604], [9.389, 6.646, 2.051], [6.737, 10.943, 4.658], [13.493, 9.413, 4.198]], "Si": [[13.145, 14.507, 3.476], [8.99, 7.127, 4.266], [10.362, 0.264, 4.347], [5.407, 3.372, 14.271], [5.055, 1.94, 3.043], [12.962, 3.61, 8.554], [1.403, 13.685, 2.902], [2.307, 5.375, 7.071], [14.25, 0.976, 8.345], [6.32, 7.883, 6.674], [4.036, 8.057, 8.397], [7.794, 12.866, 5.194], [7.132, 1.955, 11.849], [7.674, 5.284, 12.557], [2.267, 10.243, 2.9], [10.158, 7.117, 11.192], [7.367, 1.733, 5.525], [11.153, 9.995, 12.673], [3.557, 10.594, 14.243], [8.572, 10.197, 5.808], [4.463, 3.603, 6.241], [0.708, 12.727, 9.889]]}}, "structure_relaxed_by_dft": {"cubic_cell_side_angstrom": 14.513, "positions_angstrom": {"Se": [[11.859, 5.268, 4.387], [11.465, 11.998, 12.676], [13.076, 8.805, 6.448], [4.216, 9.832, 9.891], [6.366, 0.048, 5.986], [8.771, 13.805, 3.189], [6.718, 3.611, 6.763], [6.874, 7.167, 4.561], [9.67, 1.867, 5.836], [3.929, 3.402, 1.509], [13.176, 10.745, 7.7], [14.016, 13.032, 1.833], [13.477, 5.574, 7.783], [9.033, 9.475, 14.136], [4.096, 12.268, 12.839], [1.652, 10.659, 0.806], [1.636, 6.086, 11.433], [5.796, 6.669, 8.383], [9.381, 12.34, 6.676], [0.682, 0.827, 4.174], [13.606, 2.81, 13.491], [12.732, 8.796, 14.224], [14.26, 9.072, 12.47], [4.359, 9.052, 2.742], [0.814, 14.498, 12.833], [3.726, 2.764, 12.324], [2.347, 12.007, 4.281], [14.431, 3.107, 1.281], [4.514, 9.284, 6.389], [0.788, 12.239, 12.23], [2.861, 14.287, 1.19], [0.725, 10.48, 8.949], [3.77, 2.0, 4.84], [8.223, 9.051, 7.542], [8.037, 7.205, 11.756], [9.824, 12.924, 14.126], [4.971, 8.495, 11.682], [1.602, 14.406, 7.243], [10.548, 4.598, 2.577], [12.023, 13.506, 5.062], [8.517, 0.58, 10.715], [11.101, 5.905, 13.341], [9.682, 11.181, 1.161], [1.737, 4.932, 13.506], [3.31, 3.689, 8.014], [4.995, 14.304, 2.213], [1.999, 7.247, 8.328], [13.026, 0.616, 13.358], [0.428, 2.44, 9.866], [7.013, 1.98, 13.967], [12.875, 1.952, 7.071], [6.395, 12.479, 13.385], [5.451, 10.512, 1.201], [11.01, 8.873, 10.879], [0.366, 5.042, 5.949], [7.112, 13.339, 9.97], [10.386, 5.445, 9.567], [3.779, 5.704, 5.147], [1.43, 6.391, 0.807], [2.476, 13.78, 9.372], [14.034, 7.055, 11.251], [13.229, 13.629, 9.449], [4.839, 0.933, 11.223], [7.154, 2.694, 3.183], [5.84, 5.517, 13.971], [11.766, 3.705, 10.405], [9.45, 4.151, 13.529], [9.996, 9.465, 4.213], [1.205, 8.387, 3.791], [11.674, 1.46, 2.597], [3.197, 8.551, 13.198], [6.998, 3.922, 10.706], [13.889, 5.326, 1.533], [7.446, 11.6, 11.485], [10.076, 5.895, 5.807], [9.623, 6.74, 2.122], [6.737, 11.167, 4.645], [13.581, 9.31, 4.216]], "Si": [[13.227, 14.487, 3.399], [9.149, 7.331, 4.293], [10.448, 0.426, 4.219], [5.147, 3.335, 14.069], [5.008, 1.981, 2.911], [13.277, 3.496, 8.715], [1.47, 13.589, 2.867], [2.374, 5.472, 6.934], [14.35, 0.807, 8.365], [6.411, 8.021, 6.636], [4.076, 8.176, 8.323], [7.842, 13.076, 5.144], [6.86, 1.858, 11.652], [7.58, 5.126, 12.555], [2.379, 10.161, 2.913], [10.254, 6.784, 11.429], [7.441, 1.974, 5.34], [11.011, 9.745, 13.01], [3.696, 10.499, 14.252], [8.598, 10.409, 5.757], [4.53, 3.741, 6.099], [0.652, 12.528, 9.947]]}}, "run_times": ["melt and quench on a learned NEP in LAMMPS, and an anneal on PET-MAD-S 1.6, 6 runs (100 atoms): 1,118 to 1,559 s each on 4 vCPUs (AMD EPYC).", "r²SCAN+rVV10 relaxation in VASP, 6 runs (100 atoms): 556 to 1,895 s each on 16 vCPUs (AMD EPYC).", "r²SCAN response to a field in VASP, 4 runs (100 atoms): 991 to 2,544 s each on 16 vCPUs (AMD EPYC, Intel Xeon).", "r²SCAN+rVV10 force constants in VASP, 4 runs (100 atoms): 548 to 1,164 s each on 16 vCPUs (AMD EPYC, Intel Xeon).", "r²SCAN+rVV10 elastic constants in VASP, 6 runs (100 atoms): 873 to 1,424 s each on 16 vCPUs (AMD EPYC).", "HSE06 levels in VASP, 4 runs (100 atoms): 132 to 187 s each on 16 vCPUs (AMD EPYC, Intel Xeon).", "r²SCAN optical spectrum in VASP, 4 runs (100 atoms): 387 to 1,063 s each on 16 vCPUs (AMD EPYC, Intel Xeon)."]}